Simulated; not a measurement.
{"formula": "KH3Se2O8", "space_group": "P2_1/c", "property": "point defect", "of": {"defect": "Sr on K's site"}, "method": {"name": "r²SCAN supercell at one k-point, searched from several starting structures in PBEsol, corrected for its size, and set against HSE06's band edges", "program": "VASP 6.6.1, with our DFT code for the band edges and the permittivity, and pydefect 0.10.1 for the correction"}, "notes": ["Charges from +1 to −1 were calculated, in a supercell of 112 atoms whose images lie 9.4 Å apart. There, at one mean-value k-point, away from Γ, VASP relaxed twelve defect structures with PBEsol, and then, with r²SCAN, the best at each charge that the defect held. A relaxation stops, often at its first step in the second functional, once it is predicted to gain under 4 meV more in the first or 8 meV in the second, and that gain is counted. One that runs out of steps may have up to 50 meV left. The size correction (after Kumagai and Oba) uses a static permittivity of 4.6 to 5.8 by axis.", "This Sr has its usual valence at a charge of +1, so at −1 the last electrons may be trapped on the host's atoms beside it. Only the nearest neighbours are listed, so longer bonds may be left out. HSE06 often makes so wide a gap too narrow, by a few tenths of an eV or, in the widest, by over 2 eV, so levels may lie further from one edge or both than is given, and one just inside the true gap may be missed. The edges' error also passes into the formation energies of charged states, and of those with a shallow or localised carrier.", "The remaining notes are on the crystal's structure and ground state.", "The gap in r²SCAN is typically 20 to 30% too narrow, by our tests."], "caution": "Some of these results are doubtful; see the notes after them.", "structure": {"cell": {"a": 7.87, "b": 11.998, "c": 8.688, "beta": 111.07}, "sites": [["K", "4e", 0.1343, 0.2473, 0.0471], ["H", "4e", 0.2288, 0.5744, 0.4996], ["H", "4e", 0.2602, 0.6254, 0.8465], ["H", "4e", 0.3504, 0.571, 0.2029], ["Se", "4e", 0.0564, 0.4996, 0.2549], ["Se", "4e", 0.4315, 0.7163, 0.0763], ["O", "4e", 0.0485, 0.62, 0.7645], ["O", "4e", 0.0697, 0.1095, 0.278], ["O", "4e", 0.192, 0.0041, 0.649], ["O", "4e", 0.1933, 0.4964, 0.4625], ["O", "4e", 0.2497, 0.7098, 0.5442], ["O", "4e", 0.3782, 0.2206, 0.8802], ["O", "4e", 0.3975, 0.6345, 0.9066], ["O", "4e", 0.46, 0.626, 0.2347]], "relaxed_in": "r²SCAN", "starting_structure": "a measured one from the Crystallography Open Database"}, "values": {"host_band_gap_eV": 5.83, "stable_charges": [1], "further_charges_may_be_stable": true, "transition_levels": [], "formation_energy_with_fermi_level_at_valence_band_top_eV": {"+1": -1.97}, "formation_energy_with_fermi_level_in_mid_gap_eV": 0.94, "growth_for_these_energies": {"chemical_potentials_from_elements_at_0_K_eV": {"Sr": -9.02, "K": -4.63}, "in_equilibrium_with": ["solid SeO₂ from the Materials Project", "solid (H₃O)HSeO₄ from the Materials Project", "solid KHSeO₄ from the Materials Project", "solid SrSeO₄ from the Materials Project"]}}, "ground_state": {"method": "r²SCAN", "program": "our DFT code", "energy_above_hull_meV_per_atom": 2, "magnetic_order": "none"}, "notes_on_the_results": {"notes": ["Aligned by the mean electrostatic potential, HSE06's valence-band top lies 0.84 eV below r²SCAN's, and its conduction-band bottom 0.51 eV above r²SCAN's, whose gap is 4.48 eV with the supercell's settings. Unless it is said below, a deep level stays put while those edges move, so its depth changes by that edge's shift.", "At a charge of +1, it has 9 O at 2.58 to 3.02 Å, where K had 9 O at 2.78 to 3.10 Å. At a charge of −1, it has 9 O at 2.60 to 2.95 Å and 1 H at 3.17 Å, where K had 9 O at 2.78 to 3.10 Å (of which 1 O is now 3.36 Å away), and one O atom has moved 1.4 Å off its site.", "By these energies the crystal can't form from H₂ and O₂ at 1000 K and 1 bar (−0.71 eV for H and −1.10 eV for O), so the growth that needs the least of those gases is taken, whether or not it is the best.", "At a charge of −1, but for the move of the conduction-band bottom to HSE06's, electrons are bound hardly more deeply than in the perfect crystal, if at all, and may lie on the host. So that charge isn't counted. Whether a charge more negative than +1 is stable isn't known, since that turns on an energy that this method can't give.", "These numbers aren't settled, and are only for information. With the Fermi level at the valence-band top, the formation energy came out at 1.80 eV at a charge of 0 and 4.56 eV at −1. Counted from the valence-band top, the runs put the level (+1/−1) at 3.27 eV.", "With the Fermi level less than 1.97 eV above the valence-band top its energy is below zero, so it would form until it had pushed the Fermi level back."], "on_the_method": {"known_error": "Twenty donors' levels were 0.15 eV from measured ones on average, but the seven deeper than 0.1 eV were 0.4 off and the worst 1.4; formation energies were 0.5 eV off for Schottky and Frenkel pairs, nearly all in halides, and a like calculation of neutral oxygen vacancies was 0.8 eV off."}}, "run_times": {"this_property": ["Our DFT code, r²SCAN single point (56 atoms, 12 k-points): 16 s on 16 vCPUs (Intel Xeon).", "Our DFT code, HSE06 single point with band energies (56 atoms, 8 k-points, bands at 1 k-point): 4.1 min on 32 vCPUs (Intel Xeon).", "Our DFT code, r²SCAN single point with band energies (56 atoms, 24 k-points, bands at 4 k-points): 23 s on 16 vCPUs (Intel Xeon).", "Our DFT code, r²SCAN DFPT Γ-point phonons, permittivity and Born charges with their ground state (56 atoms, 12 k-points, further k-points of its own for the field's response): 4.4 min on 16 vCPUs (Intel Xeon).", "pydefect, finite-size charge corrections, 15 runs: 2 to 3 s each on 4 vCPUs, summing to 35 s.", "Its runs, timed or not, include those on the perfect crystal, and any on an element, but not those behind its hull of competing phases."]}}